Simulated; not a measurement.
{"formula": "Cu6TiVSe8", "space_group": "P-4m2", "property": "electric field gradients and quadrupole couplings", "method": {"name": "r²SCAN", "program": "dft", "known_error": "In our tests on 74 crystals, 83 quadrupole couplings of various elements lay typically 10% from the measured ones, and within 25% four times in five, though small ones can be far off."}, "notes": ["The gradients are for atoms at rest. Vzz is the tensor's principal value of largest size. A coupling is the size of eQVzz/h, for the isotope's tabulated quadrupole moment Q (Stone, IAEA, INDC(NDS)-0833, 2021). A site's number counts its element's sites in the structure's order."], "caution": "Some of these results are doubtful; see the notes after them.", "structure": {"cell": {"a": 7.947, "c": 5.616}, "sites": [["Cu", "1a", 0, 0, 0], ["Cu", "1b", 0.5, 0.5, 0], ["Cu", "4i", 0.2489, 0.2489, 0.5], ["Ti", "1c", 0.5, 0.5, 0.5], ["V", "1d", 0, 0, 0.5], ["Se", "4j", 0.2399, 0, 0.2598], ["Se", "4k", 0.2522, 0.5, 0.2527]], "relaxed_in": "r²SCAN", "starting_structure": "a guess, made by putting other elements into another crystal's structure, and relaxing or resizing it with learned potentials"}, "values": {"sites": {"Cu1": {"Vzz_1e21_V_per_m2": -1.44, "asymmetry": 0.0, "Vzz_axis": "along c", "isotope": "63Cu", "quadrupole_coupling_size_MHz": 7.65, "highest_NQR_line_MHz": 3.83}, "Cu2": {"Vzz_1e21_V_per_m2": -0.9, "asymmetry": 0.0, "Vzz_axis": "along c", "isotope": "63Cu", "quadrupole_coupling_size_MHz": 4.77, "highest_NQR_line_MHz": 2.38}, "Cu3": {"Vzz_1e21_V_per_m2": 2.66, "asymmetry": 0.06, "Vzz_axis": "at 37° to its shortest bond (to Se)", "isotope": "63Cu", "quadrupole_coupling_size_MHz": 14.1, "highest_NQR_line_MHz": 7.08}, "Ti": {"Vzz_1e21_V_per_m2": -0.27, "asymmetry": 0.0, "isotope": "49Ti", "quadrupole_coupling_size_MHz": 1.61, "highest_NQR_line_MHz": 0.344}, "V": {"Vzz_1e21_V_per_m2": 0.44, "asymmetry": 0.0, "isotope": "51V", "quadrupole_coupling_size_MHz": 0.557, "highest_NQR_line_MHz": 0.119}, "Se1": {"Vzz_1e21_V_per_m2": -6.26, "asymmetry": 0.05}, "Se2": {"Vzz_1e21_V_per_m2": -13.1, "asymmetry": 0.06}}}, "ground_state": {"method": "r²SCAN", "program": "dft", "energy_above_hull_meV_per_atom": 0, "magnetic_order": "none"}, "notes_on_the_results": {"notes": ["By Löwdin's projections, Cu1's d orbitals hold 9.71 electrons, and dxy + dx²−y² − (dxz + dyz)/2 − dz² is +0.03, with z along the axis of Vzz; Cu2's d orbitals hold 9.72 electrons, and dxy + dx²−y² − (dxz + dyz)/2 − dz² is +0.05, with z along the axis of Vzz; Cu3's d orbitals hold 9.72 electrons, and dxy + dx²−y² − (dxz + dyz)/2 − dz² is +0.02, with z along the axis of Vzz. These counts move charge from anions to cations, so they compare only between sites with like neighbours, and to about 0.03 electron. A positive imbalance makes Vzz more positive, but uneven p orbitals, which aren't counted, often outweigh it.", "At Ti, V, Se1 and Se2, a coarser mesh of k-points may change the gradient by up to a quarter, or by 0.04 × 10²¹ V/m² where it is small.", "The remaining notes are on the crystal's structure and ground state.", "The ground state's Fermi level lies about 0.3 eV below a gap of about 1.0 eV, with 1 hole between them for every 16 atoms."]}, "run_times": {"this_property": ["r²SCAN single point with electric field gradients (16 atoms, 512 k-points): 36 s on 16 vCPUs (AMD EPYC).", "r²SCAN single point with electric field gradients (16 atoms, 250 k-points): 60 s on 4 vCPUs (AMD EPYC).", "r²SCAN single point (16 atoms, 588 k-points): 43 s on 16 vCPUs (AMD EPYC).", "Together these used 25 vCPU-minutes."]}}